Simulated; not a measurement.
{"formula": "FeNi2Au", "space_group": "I4/mmm", "property": "electric field gradients and quadrupole couplings", "method": {"name": "r²SCAN", "program": "our DFT code", "known_error": "These runs use our DFT code's usual PAW data, as the ground state did."}, "notes": ["The gradients are for atoms at rest. Vzz is the tensor's principal value of largest size. A coupling is the size of eQVzz/h, for the isotope's tabulated quadrupole moment Q (Stone, IAEA, INDC(NDS)-0833, 2021).", "Spin–orbit coupling is left out, which can move the gradients at and beside Au. In our tests it moved some heavy elements' by next to nothing, and Bi's in Bi₂Se₃ by over half.", "The gradients are those of the magnetic state, whose order, uneven filling of the orbitals or slight distortion can give a site a gradient or an asymmetry that the structure's symmetry forbids. Where it makes a site's atoms differ, the largest is given. An NQR line leaves out the hyperfine field of that order, which would split it.", "The remaining notes are on the crystal's structure and ground state.", "r²SCAN puts the magnetic metals Cr, Fe and Co too low in energy beside many of their compounds, so one that has been made can seem unstable, most of all where that element is among its competing phases.", "r²SCAN can give a metal moments that are too large, or that the real one lacks, and can choose the wrong order."], "caution": "Some of these results are doubtful; see the notes after them.", "structure": {"cell": {"a": 3.766, "c": 7.136}, "sites": [["Fe", "2a", 0, 0, 0], ["Ni", "4d", 0, 0.5, 0.25], ["Au", "2b", 0, 0, 0.5]], "relaxed_in": "r²SCAN", "starting_structure": "a calculated one from the Alexandria database"}, "values": {"sites": {"Fe": {"Vzz_1e21_V_per_m2": -0.1, "asymmetry": 0.0}, "Ni": {"Vzz_1e21_V_per_m2": -2.14, "asymmetry": 0.0, "isotope": "61Ni", "quadrupole_coupling_size_MHz": 8.38, "highest_NQR_line_MHz": 4.19}, "Au": {"Vzz_1e21_V_per_m2": -3.82, "asymmetry": 0.0, "Vzz_axis": "along c", "isotope": "197Au", "quadrupole_coupling_size_MHz": 50.5, "highest_NQR_line_MHz": 25.3}}}, "ground_state": {"method": "r²SCAN", "program": "our DFT code", "energy_above_hull_meV_per_atom": 94, "magnetic_order": "ferromagnetic"}, "notes_on_the_results": {"notes": ["By Löwdin's projections in our DFT code, Au's d orbitals hold 9.66 electrons, and dxy + dx²−y² − (dxz + dyz)/2 − dz² is −0.02, with z along the axis of Vzz. These counts move charge from anions to cations, so they compare only between sites with like neighbours, and to about 0.03 electron. A positive imbalance makes Vzz more positive, but uneven p orbitals, which aren't counted, often outweigh it.", "The gradient at Au is less sure than the known error says. Those of linear gold(I) were 11 to 38% too small, and those of square-planar gold(III) up to 1.9 mm/s off, most of all where the measured one is near zero.", "The gradient at Ni is less sure than the known error says. In our repeats of gradients over 0.3 × 10²¹ V/m² that passed our other checks, our DFT code's and VASP's sizes differed by over a quarter at 17 of 48 sites of Ni, against 4% of the sites of most other elements.", "At Fe and Ni, a coarser mesh of k-points may change the gradient by up to a quarter, or by 0.04 × 10²¹ V/m² where it is small."]}, "run_times": {"this_property": ["Our DFT code, r²SCAN single point with electric field gradients (4 atoms, 21,296 k-points, spin-polarised): 2.1 min on 16 vCPUs (Intel Xeon).", "Our DFT code, r²SCAN single point with electric field gradients on a coarser k-mesh as a check (4 atoms, 7,776 k-points, spin-polarised): 83 s on 4 vCPUs (Intel Xeon).", "Our DFT code, r²SCAN single point (4 atoms, 4,500 k-points, spin-polarised): 3.1 min on 4 vCPUs (Intel Xeon).", "Together these used 51 vCPU-minutes."]}}